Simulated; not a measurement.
{"property": "formation energy and charge levels of a defect in a 2D semiconductor or insulator", "host": "monolayer PtSe₂ (1T)", "formula": "PtSe2", "defect": "an adatom of O", "symbol": "O_ad", "series": ["Adatoms on monolayer PtSe₂, with what is put in changing", "Monolayers with O as an adatom, with the host changing"], "method": "Plane-wave PAW DFT in our DFT code, on a free-standing monolayer that repeats only in its plane, with no symmetry and no vibrations. r²SCAN+rVV10 made 92 rough relaxations in a cell of 36 sites at one k-point, from different sites, remade bonds, random moves and net spins, and from the lowest neutral shapes among 120 relaxations in the learned potential PET-MAD and in another. r²SCAN+rVV10 relaxed the lowest few at each charge in the main cell of 75 sites at Γ, and HSE06, which has no dispersion here, relaxed the lowest few of those, and each charge's shape at the next. r²SCAN+rVV10 also tried HSE06's lowest. rev-vdW-DF2 relaxed only r²SCAN+rVV10's lowest, or failing that HSE06's. Each of these three functionals has its own lattice, which is held. Forces were brought under 0.025 eV/Å. The charges from −2 to +2 were tried. The screened hybrid is a single point on HSE06's structure. It is r²SCAN with a share of exact exchange that follows the sheet's calculated screening, from 6% at short range to 100% at long range. Spin–orbit coupling is only in the values that name it, which are single points with any moment along the normal. Each listed charge's lowest state in the main cell was tested by our DFT code's search for lower electronic states. A charged cell is corrected to a lone defect by our own form of the dielectric-slab correction (after Komsa and others, Phys. Rev. X 4, 031044), with r²SCAN+rVV10's static polarisabilities and the far atoms' potentials.", "lab_check_and_known_error": "This kind missed its lab check for levels, sites and ionisation energies, and passed it for the type of doping. The levels were measured by tunnelling in Mo and W dichalcogenides on substrates, while these sheets are free, and are themselves uncertain by 0.1 to 0.35 eV. With spin–orbit shifts added, HSE06's one-electron levels missed 21 measured depths by 0.30 eV on average (14% of the gap, against a mark of 10%), mostly by being shallower, and ordered 87% of clearly different pairs rightly. Its charge transition levels missed 12 by 0.29 eV (15%), the screened hybrid's by 0.27 (14%), and both ordered only 55% rightly. HSE06 had the measured type of doping in 24 of 26 cases, and the site, shape or spin in 10 of 14, some of them measured on thicker crystals, and two hosts' ionisation energies missed by 3% on average. Before doubtful measurements were set aside those were 25 of 29, 10 of 15 and, for three hosts, 6%. No formation energy was checked against a measurement. In r²SCAN+rVV10, and mostly in Mo and W dichalcogenides, a cell about twice as large moved formation energies and levels by 0.02 eV on average (under 1% of the mean energy or gap), though a shallow carrier's can move by 0.2. In that functional VASP repeated 49 formation energies to 0.02 eV on average (0.7% of their mean size), and 99 levels to under 0.01 eV (0.3% of the gap). In 59 cases from across this kind, a search with three times the starts found an HSE06 state that was over 0.1 eV lower (4% of a typical gap) at 10 of 195 charges, by up to 0.85 eV, though at none in a Mo or W dichalcogenide.", "definitions": "A defect counts as named while its guests stay near their sites and no other atom leaves its own by most of a bond. Other defects of the same atoms, such as swaps, weren't searched in full. Charge transition levels are thermodynamic, between the lowest shapes and spins found at each charge, and include the weakly screened energy of charging a sheet in vacuum. Of the band gaps, only the screened hybrid's and G₀W₀'s have that energy too, so a level just beyond another method's edge (a negative depth) can be inside a free sheet's gap. The screened hybrid's depths can be a few tenths of an eV too large, as its gap is mostly wider than G₀W₀'s and lacks spin–orbit coupling. A substrate or a dielectric would narrow the gap, and make donors and acceptors shallower. A carrier spreads over the cell if its mean weight on the outer half of the atoms is over 60% of that on all. A charge that is only such a carrier isn't counted, and a method that doesn't hold a charge has no value for its levels. A defect that is positive at mid-gap acts as a donor, and one that is negative as an acceptor, while a neutral one may still be a deep trap. There two charges are given where a level lies within 0.1 eV, and a neutral defect's spread carrier counts as given up. The screening length is 2π times the in-plane polarisability. One-electron levels are Kohn–Sham eigenvalues above that method's valence band, aligned by the far atoms with no charge correction. They're among the ten bands on either side of the last filled one, less those that spread over the cell. Without spin or spin–orbit coupling each holds two electrons. HSE06's solid reservoirs have r²SCAN+rVV10's cells, which are scaled to its own minimum unless they hold layers, chains or molecules. In a limit that is rich in one of the host's elements, the monolayer sets the other's, and no further compound is considered. A method in which the monolayer is unstable against its elements has no such limits. Heights count from the bent sheet, and nearest atoms are in Å from the defect's middle, with z along the normal. Moments are Hirshfeld's. A small v is a vacancy.", "notes": ["HSE06 suits metals poorly, so its formation energies that rest on metallic Pt are less sure, though the levels don't rest on that. In HSE06, r²SCAN+rVV10 and rev-vdW-DF2 that metal has a cohesion of about 4.9, 6.1 and 5.9 eV an atom.", "In r²SCAN+rVV10 the level to the charge +2 lies well inside the valence band, and isn't listed.", "At the charge +1, r²SCAN+rVV10 didn't hold a further hole at the defect.", "In r²SCAN+rVV10 the level to the charge -1 lies well inside the conduction band, and isn't listed.", "In r²SCAN+rVV10 the level to the charge -2 lies well inside the conduction band, and isn't listed."], "host_values": {"lattice_constants_Å": {"HSE06": [3.692], "r²SCAN+rVV10": [3.684], "rev-vdW-DF2": [3.719]}, "bonds_in_HSE06_Å": {"Pt–Se": [2.5]}, "band_gap_eV": {"HSE06": 1.98, "screened hybrid": 2.47, "r²SCAN+rVV10": 1.57, "rev-vdW-DF2": 1.3, "r²SCAN+rVV10 with spin–orbit coupling": 1.4, "G₀W₀ from r²SCAN, on HSE06's structure": 2.35}, "valence_band_from_the_vacuum_eV": {"HSE06": -6.13, "screened hybrid": -6.44, "r²SCAN+rVV10": -5.95, "rev-vdW-DF2": -5.86, "r²SCAN+rVV10 with spin–orbit coupling": -5.75}, "static_screening_length_in_r²SCAN+rVV10_Å": 45.9, "formation_energy_eV_per_formula_unit": {"HSE06": -1.55, "r²SCAN+rVV10": -1.06, "rev-vdW-DF2": -0.88}}, "formation_energy_when_neutral_eV": {"from O₂ gas": {"HSE06": -0.28, "r²SCAN+rVV10": -0.57, "rev-vdW-DF2": -0.66}}, "energy_released_as_the_free_neutral_atom_joins_the_sheet_eV": {"HSE06": 3.0, "r²SCAN+rVV10": 3.4, "rev-vdW-DF2": 3.75}, "charge_with_the_Fermi_level_at_mid_gap": {"HSE06": "0", "screened hybrid": "0", "r²SCAN+rVV10": "0", "rev-vdW-DF2": "0"}, "charges_stable_within_the_gap": {"HSE06": [0], "screened hybrid": [0]}, "charge_transition_levels": [], "agreement_of_the_methods": "HSE06, r²SCAN+rVV10 and rev-vdW-DF2 agree on the sign of the formation energy from the elements, and span 0.38 eV, or 58% of the largest. HSE06, screened hybrid, r²SCAN+rVV10 and rev-vdW-DF2 agree on its charge at mid-gap.", "states": [{"charge": 0, "method": "HSE06", "net_spin_μB": 0, "structure": "One O lies 0.46 Å beyond the sheet's outer plane of atoms, with 1 Se at 1.71 Å and 1 Pt at 2.03 Å. Of the host's atoms, these have drawn apart: Pt–Se from 2.50 to 3.25 Å. The sheet bends by 0.1 Å across the cell.", "Bader_charges_e": ["O -1.00"], "one_electron_levels_in_the_gap_eV": {"HSE06": [], "r²SCAN+rVV10 with spin–orbit coupling": []}, "nearest_atoms": ["O 0.00 0.00 1.89", "Se 0.00 1.70 1.70", "Pt 0.00 -1.21 0.25", "Se 1.90 -2.26 1.44", "Se -1.90 -2.26 1.44", "Pt -1.83 2.21 0.15", "Pt 1.83 2.21 0.15", "Se 1.76 0.02 -1.04", "Se -1.76 0.02 -1.04"]}], "lowest_neutral_shapes_of_the_search": [{"method": "r²SCAN+rVV10, roughly, in the small cell", "above_the_lowest_eV": 0.0, "net_spin_μB": 0, "structure": "One O lies 0.48 Å beyond the sheet's outer plane of atoms, with 1 Se at 1.72 Å and 1 Pt at 2.05 Å. Of the host's atoms, these have drawn apart: Pt–Se from 2.51 to 3.25 Å."}, {"method": "r²SCAN+rVV10, roughly, in the small cell", "above_the_lowest_eV": 0.42, "net_spin_μB": 0, "structure": "One O lies 1.55 Å beyond the sheet's outer plane of atoms, in line with a site of Se along the normal, with 1 Se at 1.64 Å."}], "run_times": ["r²SCAN+rVV10 single point in our DFT code (36 atoms): 16 s on 4 vCPUs (AMD EPYC).", "r²SCAN+rVV10 rough relaxations of the search, up to eight in turn, in our DFT code, 14 runs (37 atoms): 183 to 1,324 s each on 4 vCPUs (AMD EPYC, Intel Xeon).", "relaxations with a learned potential, and not DFT (37 atoms): 10 s on one shared H100.", "relaxations with the learned potential PET-MAD, and not DFT (37 atoms): 120 s on 16 vCPUs (AMD EPYC).", "r²SCAN+rVV10 single point in our DFT code, 3 runs (75 to 76 atoms): 33 to 36 s each on 16 vCPUs (AMD EPYC).", "r²SCAN+rVV10 relaxation in our DFT code, 11 runs (76 atoms): 39 to 453 s each on 16 vCPUs (AMD EPYC, Intel Xeon).", "HSE06 single point in our DFT code (75 atoms): 195 s on 16 vCPUs (AMD EPYC).", "HSE06 relaxation in our DFT code (76 atoms): 11 s on one H200.", "HSE06 search for a lower electronic state in our DFT code (76 atoms): 51 s on one H200.", "r²SCAN+rVV10 search for a lower electronic state in our DFT code (76 atoms): 200 s on 16 vCPUs (AMD EPYC).", "screened hybrid single point in our DFT code (75 atoms): 23 s on one H200.", "screened hybrid single point with a search for a lower electronic state in our DFT code (76 atoms): 34 s on one H200.", "rev-vdW-DF2 single point in our DFT code (75 atoms): 33 s on 16 vCPUs (AMD EPYC).", "rev-vdW-DF2 relaxation with a search for a lower electronic state in our DFT code (76 atoms): 67 s on 16 vCPUs (AMD EPYC).", "r²SCAN+rVV10 spin–orbit single point in our DFT code (75 atoms): 12 s on one H100.", "r²SCAN+rVV10 spin–orbit single point with a search for a lower electronic state in our DFT code (76 atoms): 21 s on one H200."]}